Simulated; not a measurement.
{"formula": "La5Pt6", "space_group": "Cmmm", "property": "plasma frequency and Fermi velocity", "method": {"name": "r²SCAN", "program": "The DFT code and BoltzTraP2 26.3.1", "known_error": "In our tests on 28 metals, its plasma frequencies missed the measured ones by 13% in the median and were mostly too high, most of all in the magnets Fe and FeSn, at 1.7 and 2.6 times the measured."}, "notes": ["BoltzTraP2 interpolated the bands from 2416 irreducible k-points. The sums over the Fermi surface are at 300 K, without spin–orbit coupling. The plasma frequency is Drude's, unscreened. All electrons are taken to have one mean free path λ, which isn't calculated. Correlations that make electrons heavier are left out."], "structure": {"cell": {"a": 4.3, "b": 31.41, "c": 4.034}, "sites": [["La", "2a", 0, 0, 0], ["La", "4i", 0, 0.3847, 0], ["La", "4j", 0, 0.199, 0.5], ["Pt", "4i", 0, 0.2833, 0], ["Pt", "4j", 0, 0.1012, 0.5], ["Pt", "4j", 0, 0.4579, 0.5]], "relaxed_in": "r²SCAN", "starting_structure": "a calculated one from the Alexandria database"}, "values": {"plasma_frequency_eV": 3.66, "rms_fermi_velocity_1e5_m_per_s": 4.42, "resistivity_times_mean_free_path_1e-16_ohm_m2": 17.8, "lowest_plasma_frequency_eV": 3.28, "highest_plasma_frequency_eV": 3.96, "resistivity_times_mean_free_path_along_best_axis_1e-16_ohm_m2": 16.1, "resistivity_times_mean_free_path_along_worst_axis_1e-16_ohm_m2": 21.4}, "ground_state": {"method": "r²SCAN", "program": "dft", "energy_above_hull_meV_per_atom": 14, "magnetic_order": "none"}, "notes_on_the_results": {"notes": ["The plasma frequency is 3.96 eV along a, 3.70 along c and 3.28 along b, with a root mean square of 3.66. On their own k-mesh, these sums have 0.65 states per eV and atom at the Fermi level.", "The resistivity times λ is 16.1 × 10⁻¹⁶ Ω m² along a, 16.7 along c and 21.4 along b, with a harmonic mean of 17.8."]}, "run_times": {"this_property": ["r²SCAN single point with band energies, 11 runs (11 atoms, 168 k-points): from 11 s (bands at 61 k-points) to 50 s (bands at 927 k-points) on 16 vCPUs, summing to 7.0 min.", "BoltzTraP2, band interpolation and Boltzmann transport, 5 runs (11 atoms): from 3 s (8 bands, 61 irreducible k-points) to 38 s (9 bands, 2,416 irreducible k-points) on 4 vCPUs (AMD EPYC), summing to 57 s.", "Together these used 1.9 vCPU-hours."]}}